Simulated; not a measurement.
{"formula": "Rb2UO4", "space_group": "I4/mmm", "property": "effective masses", "method": {"name": "r²SCAN without spin–orbit coupling or phonons, as the bare bands' conductivity masses, averaged over each edge's carriers at 300 K", "program": "The DFT code and BoltzTraP2 26.3.1"}, "notes": ["A carrier's mass is the harmonic mean over directions.", "The distance to the next band is the least at one k-point, among the states within 0.1 eV of the edge.", "A density-of-states mass gives the effective density of states at 300 K, and can lie under the conductivity mass where a band isn't parabolic.", "Values are capped at 50 mₑ. A heavier mass is only rough, and the interpolation's noise can make it far too light.", "In reality an actinide's 5f bands are much changed by spin–orbit coupling and by correlation, which are left out, so the figures for any edge that is made of them are only a rough guide.", "Coordinates of k are in the reciprocal axes of the conventional cell.", "The remaining notes are on the crystal's structure and ground state.", "Where empty 5f levels set the gap, that in r²SCAN can be far narrower than a hybrid functional's, and we haven't tested it against measurement.", "With spin–orbit coupling a gap in r²SCAN is usually too narrow, so it needn't be nearer the real one than the gap without."], "caution": "Some of these results are doubtful; see the notes after them.", "structure": {"cell": {"a": 4.363, "c": 13.939}, "sites": [["Rb", "4e", 0, 0, 0.3468], ["U", "2a", 0, 0, 0], ["O", "4c", 0, 0.5, 0], ["O", "4e", 0, 0, 0.1384]], "relaxed_in": "r²SCAN", "starting_structure": "a calculated one from the Materials Project"}, "values": {"electron_mass_mₑ": "over 50", "electron_masses_by_direction_mₑ": {"in the ab plane": "over 50", "along c": "over 50"}, "electron_density_of_states_mass_mₑ": 39, "effective_density_of_conduction_states_at_300_K_per_cm3": 6.2e+21, "conduction_bottom_at": "zone-boundary point k = (0.5, 0.5, 0)", "distance_to_the_next_conduction_band_eV": 0.09, "hole_mass_mₑ": 3.2, "hole_masses_by_direction_mₑ": {"in the ab plane": 3.3, "along c": 3.0}, "hole_density_of_states_mass_mₑ": 3.0, "effective_density_of_valence_states_at_300_K_per_cm3": 1.3e+20, "valence_top_at": "zone-boundary point k = (0, 0, 1)", "distance_to_the_next_valence_band_eV": 0.23}, "ground_state": {"method": "r²SCAN", "program": "dft", "energy_above_hull_meV_per_atom": 0, "magnetic_order": "none"}, "notes_on_the_results": {"notes": ["Electrons, whose edge lies at the zone-boundary point k = (0.5, 0.5, 0): 130 mₑ in the ab plane and 4400 along c, with a harmonic mean of 190. Their density-of-states mass, with all bands and valleys, is 39.2 mₑ. At the edge's own wavevector, the next band lies 0.09 eV higher. Among the states within 0.1 eV of the edge, that vertical distance is no smaller.", "HSE06 puts the conduction bottom at zone-boundary point k = (0.5, 0.5, 0.5), so the electrons' masses may differ from these.", "The remaining notes are on the crystal's structure and ground state.", "Learned potentials relaxed some other structures of this formula and put them higher, and DFT didn't calculate them, so one may still be lower."], "on_the_method": {"known_error": "We have no test on bands as narrow as its electrons' and holes', whose masses depend strongly on the functional, and whose real carriers often hop as small polarons."}}, "run_times": {"this_property": ["r²SCAN single point with band energies, 3 runs (7 atoms, 64 k-points): from 6 s (bands at 35 k-points) to 11 s (bands at 132 k-points) on 4 vCPUs (AMD EPYC), summing to 24 s.", "r²SCAN single point with band energies, 2 runs (7 atoms, 64 k-points, bands at 320 k-points): 7 to 8 s each on 16 vCPUs (AMD EPYC).", "BoltzTraP2, band interpolation and Boltzmann transport (7 atoms, 7 bands, 175 irreducible k-points): 5 s on 4 vCPUs (AMD EPYC).", "Together these used 5.9 vCPU-minutes."]}}